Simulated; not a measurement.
{"formula": "K2Sc2USe6", "space_group": "C2/m", "property": "orbital make-up of the electronic states", "method": {"name": "r²SCAN+rVV10, with Löwdin's projections of the states", "program": "our DFT code", "known_error": "In our tests on 61 crystals, our DFT code and VASP agreed within 0.05 eV on a centre and 1 point on a share nine times in ten, but another choice of orbitals often changes a share by 10 to 60% of itself, and typically moves a centre by 0.1 eV, or by 0.3 for an early metal's d and 0.7 for a metal's p."}, "notes": ["Our DFT code projects the states on free atoms' orbitals, made orthogonal by Löwdin's method, and our own script averages over energy, so counts and shares are approximate.", "A shell's centre is the mean energy of the middle 80% of its filled states, over all its element's atoms, and its marks are the means around their 10% and 90% points. Its count includes its share of the bonds, so a formally empty shell has one too.", "Energies are from the valence-band top, and states are counted down to −12 eV, or −17 for K 3p, Sc 3d, U 6d and Se 4p. A shell may have gaps between its marks, so its centre is a mean and needn't be a level. Weight in a distant band can pull a mark far out, and the centre too.", "In reality the 5f states of U are much changed by spin–orbit coupling and by correlation, which are left out, so their figures are only a rough guide.", "The shares of the highest filled and the lowest empty state are means over any states that are degenerate with them. Those within 0.3 eV can differ, since a flatter band nearby can outweigh that state.", "The rest of the states lies in shells that aren't named, such as most elements' outer s, or in no orbital, as between the atoms. Most metals' empty p shells aren't projected on, so their neighbours' counts and shares take in part of that weight.", "The d shells of Sc and U are wide enough to take in part of the neighbours' states, so their weight in the filled states can be too high.", "These states are calculated without spin–orbit coupling, which would split Se 4p.", "The remaining notes are on the crystal's structure and ground state.", "A partly filled 5f shell has several states in r²SCAN, and a calculation can end in one that is up to 0.1 eV per atom above the lowest, with another gap and another ranking of the magnetic orders.", "The ground state's moments on uranium are the spins alone, without the orbital moments that spin–orbit coupling brings. The real moments on uranium, and their order, may be quite different, or they may vanish.", "r²SCAN puts the filled 5f levels of uranium too high and the empty ones too low, so the real gap may be much wider than r²SCAN's.", "With spin–orbit coupling a gap in r²SCAN+rVV10 is usually too narrow, so it needn't be nearer the real one than the gap without.", "r²SCAN+rVV10 can choose the wrong magnetic order, or give one to a crystal that really has none."], "caution": "The crystal's structure or ground state is in some doubt; see the notes after the results.", "structure": {"cell": {"a": 6.931, "b": 11.984, "c": 7.996, "beta": 106.4}, "sites": [["K", "4g", 0, 0.1649, 0], ["Sc", "4h", 0, 0.334, 0.5], ["U", "2c", 0, 0, 0.5], ["Se", "4i", 0.2817, 0, 0.3011], ["Se", "8j", 0.2374, 0.1715, 0.6978]], "relaxed_in": "r²SCAN+rVV10", "starting_structure": "a calculated one from the Alexandria database"}, "values": {"filled_shells": {"K 3p": {"electrons_per_atom": 6.0, "centre_eV": -14.07, "lower_mark_eV": -14.2, "upper_mark_eV": -13.8}, "Sc 3d": {"electrons_per_atom": 1.6, "centre_eV": null, "lower_mark_eV": null, "upper_mark_eV": -1.7}, "U 6d": {"electrons_per_atom": 2.4, "centre_eV": null, "lower_mark_eV": null, "upper_mark_eV": -2.1}, "U 5f": {"electrons_per_atom": 2.9, "centre_eV": -0.64, "lower_mark_eV": -2.1, "upper_mark_eV": -0.1}, "Se 4p": {"electrons_per_atom": 4.7, "centre_eV": -2.48, "lower_mark_eV": -3.7, "upper_mark_eV": -1.4}}, "shares_within_0.3_eV_of_the_valence_band_top_percent": {"U 5f": 85, "Se 4p": 11, "Sc 3d": 3, "the rest": 1}, "shares_within_0.3_eV_of_the_conduction_band_bottom_percent": {"U 5f": 74, "Se 4p": 12, "Sc 3d": 10, "the rest": 3}, "shares_of_the_highest_filled_state_percent": {"U 5f": 75, "Se 4p": 22, "Sc 3d": 1, "the rest": 1}, "shares_of_the_lowest_empty_state_percent": {"U 5f": 73, "Sc 3d": 16, "Se 4p": 7, "U 6d": 1, "the rest": 3}}, "ground_state": {"method": "r²SCAN+rVV10", "program": "our DFT code", "energy_above_hull_meV_per_atom": 2, "magnetic_order": "antiferromagnetic", "kind_of_order_is_decided_in_this_method": false}, "notes_on_the_results": {"notes": ["Part of Sc 3d lies far down, among the s bands, which pull its lower mark down to −8.1 eV, and can pull its centre too, which comes out at −2.67 eV, so neither is given as a value.", "Part of U 6d lies far down, among the s bands, which pull its lower mark down to −12.6 eV, and can pull its centre too, which comes out at −4.38 eV, so neither is given as a value.", "The highest energy at which K 3p holds most of the states is −13.95 eV, and the next band begins 0.60 eV above that.", "The remaining notes are on the crystal's structure and ground state.", "The magnetic order is undecided, since the orders that were compared may have ended in different structures or states.", "The ground state's band edges weren't searched for again with spin–orbit coupling, so its gap with that may be too wide."]}, "run_times": {"this_property": ["Our DFT code, r²SCAN+rVV10 single point with density of states, with its SCF unconverged (22 atoms, 60 k-points, 378-point k-mesh for the density of states, spin-polarised): 14 min on 16 vCPUs (Intel Xeon).", "Our DFT code, r²SCAN+rVV10 single point with density of states (22 atoms, 60 k-points, 378-point k-mesh for the density of states, spin-polarised): 13 min on 32 vCPUs (Intel Xeon).", "Together these used 11 vCPU-hours."]}}